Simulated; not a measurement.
{"formula": "Ca4Hf4O11", "space_group": "Pm", "property": "Seebeck coefficient against doping and temperature", "of": {"carriers": "holes"}, "method": {"name": "Boltzmann equation at a constant relaxation time, on HSE06's bands with spin–orbit coupling, as our own script fitted them to its levels and r²SCAN's", "program": "The DFT code and BoltzTraP2 26.3.1", "known_error": "In our tests on 16 doped crystals with gaps under 1 eV in r²SCAN, it missed 66 measured coefficients by 20 μV/K in the median, and nine in ten by under 70."}, "notes": ["BoltzTraP2 interpolated the bands from 187 k-points that symmetry leaves distinct, and misses further points near the edges by about 1 meV.", "Each mass is that of one parabolic band with as many holes and the same conductivity or Seebeck coefficient.", "The values without an axis are for grains of all orientations side by side. In so low a symmetry the axes are the conductivity's principal ones, which are found anew at each doping and temperature.", "While one sign of carrier conducts, the coefficient depends on how the relaxation time changes with energy, and not on its length. The second set of values has scattering in proportion to the density of states, which in doped crystals missed measurements by more, nearly always falling short, and sometimes had the wrong sign.", "The highest power factor is sought among the dopings of 10¹⁷ to 10²¹ per cm³ that give the coefficient the carriers' own sign, and leave the Fermi level within 0.5 eV of the gap.", "Doping only moves the Fermi level in the static crystal's bands, which is crude at 10²¹ per cm³. Phonon drag and polarons are left out, and whether the crystal can be so doped or so heated isn't calculated."], "values": {"net_doping_per_cm3": [1e+18, 1e+19, 1e+20, 1e+21], "seebeck_coefficient_microvolt_per_K": {"300 K": [446, 253, 95, 33], "600 K": [544, 348, 168, 65], "900 K": [609, 412, 225, 89]}, "seebeck_coefficient_with_scattering_by_density_of_states_microvolt_per_K": {"300 K": [388, 198, 53, -11], "600 K": [478, 283, 105, -4], "900 K": [533, 336, 148, 14]}, "seebeck_coefficient_by_axis_microvolt_per_K": {"best conducting": {"300 K": [450, 257, 99, 43], "600 K": [553, 357, 178, 80], "900 K": [623, 426, 240, 105]}, "second": {"300 K": [440, 247, 89, 15], "600 K": [532, 336, 154, 32], "900 K": [587, 390, 201, 51]}, "third": {"300 K": [443, 250, 92, 18], "600 K": [538, 341, 160, 38], "900 K": [594, 397, 208, 60]}}, "conductivity_over_relaxation_time_1e18_per_ohm_m_s": {"300 K": [0.042, 0.41, 3.7, 23], "600 K": [0.037, 0.36, 3.4, 22], "900 K": [0.031, 0.31, 2.9, 20]}, "conductivity_over_relaxation_time_by_axis_1e18_per_ohm_m_s": {"best conducting": {"300 K": [0.064, 0.64, 6.0, 45], "600 K": [0.059, 0.59, 5.6, 44], "900 K": [0.054, 0.53, 5.2, 41]}, "second": {"300 K": [0.038, 0.37, 3.2, 14], "600 K": [0.031, 0.31, 2.8, 13], "900 K": [0.025, 0.25, 2.3, 12]}, "third": {"300 K": [0.022, 0.22, 1.9, 9.6], "600 K": [0.019, 0.19, 1.7, 8.8], "900 K": [0.016, 0.15, 1.4, 7.9]}}, "undoped_seebeck_coefficient_microvolt_per_K": {"900 K": 128}, "undoped_seebeck_coefficient_with_scattering_by_density_of_states_microvolt_per_K": {"900 K": 389}, "undoped_seebeck_coefficient_by_axis_microvolt_per_K": {"best conducting": {"900 K": -353}, "second": {"900 K": 585}, "third": {"900 K": 269}}, "undoped_conductivity_over_relaxation_time_1e18_per_ohm_m_s": {"900 K": 0.00043}, "undoped_conductivity_over_relaxation_time_by_axis_1e18_per_ohm_m_s": {"best conducting": {"900 K": 0.00056}, "second": {"900 K": 0.00053}, "third": {"900 K": 0.00019}}, "undoped_carriers_of_each_sign_per_cm3": {"900 K": 7800000000000000.0}, "fermi_level_below_the_valence_band_top_eV": {"300 K": [-0.07, 0.0, 0.1, 0.36], "600 K": [-0.2, -0.08, 0.07, 0.34], "900 K": [-0.36, -0.18, 0.02, 0.31]}, "conductivity_mass_in_electron_masses": {"300 K": [0.68, 0.69, 0.76, 1.2], "600 K": [0.77, 0.78, 0.84, 1.3], "900 K": [0.9, 0.9, 0.96, 1.4]}, "seebeck_mass_in_electron_masses": {"300 K": [0.69, 0.69, 0.73, 1.1], "600 K": [0.74, 0.75, 0.78, 1.1], "900 K": [0.82, 0.82, 0.85, 1.0]}, "highest_power_factor_over_relaxation_time_1e10_W_per_m_K2_s": {"300 K": 3.5, "600 K": 9.9, "900 K": 18}, "doping_at_that_power_factor_per_cm3": {"300 K": 5e+19, "600 K": 2e+20, "900 K": 4e+20}, "seebeck_coefficient_at_that_power_factor_microvolt_per_K": {"300 K": 137, "600 K": 130, "900 K": 134}, "gap_of_these_bands_eV": 1.52}, "structure": {"cell": {"a": 5.575, "b": 7.962, "c": 5.728, "beta": 89.97}, "sites": [["Ca", "1a", 0, 0, 0], ["Ca", "1a", 0.4799, 0, 0.4953], ["Ca", "1b", 0.4967, 0.5, 0.5778], ["Ca", "1b", 0.9656, 0.5, 0.0968], ["Hf", "2c", 0.4896, 0.2503, 0.0442], ["Hf", "2c", 0.989, 0.2503, 0.547], ["O", "1a", 0.5932, 0, 0.0866], ["O", "1a", 0.8892, 0, 0.5868], ["O", "1b", 0.0859, 0.5, 0.5077], ["O", "2c", 0.1902, 0.1968, 0.2475], ["O", "2c", 0.293, 0.1988, 0.7482], ["O", "2c", 0.69, 0.2998, 0.344], ["O", "2c", 0.789, 0.3025, 0.8454]], "relaxed_in": "r²SCAN", "starting_structure": "a calculated one from the Open Quantum Materials Database"}, "ground_state": {"method": "r²SCAN", "program": "dft", "energy_above_hull_meV_per_atom": 68, "magnetic_order": "none"}, "notes_on_the_results": {"notes": ["The bands are r²SCAN's, corrected by a fit to HSE06's own levels at 40 k-points. Near the edges the fit misses a point that is left out of it by about 2 meV, on average.", "The bands have a gap of 1.52 eV, against a gap of 0.93 eV in r²SCAN with spin–orbit coupling.", "Within 0.3 eV of their top, the valence bands have maxima at the zone-boundary point k = (0.5, 0.5, 0.5) (one valley). Here k is in the reciprocal axes of the conventional cell. Valleys with a barrier of under 15 meV between them count as one.", "The undoped values hang on the gap, and the coefficient above all on the assumption that electrons and holes have the same relaxation time. At 900 K they hold only for a perfect crystal, since a real one's defects can outnumber so few carriers. At 300 and 600 K the gap is too wide for the sums to give them.", "The remaining notes are on the crystal's structure and ground state.", "At its size, the gap in r²SCAN is typically 20 to 40% too narrow, by our tests, and can be under half the real one."]}, "run_times": {"this_property": ["r²SCAN+SOC single point with band energies, 5 runs (19 atoms, 72 k-points): from 33 s (bands at 10 k-points) to 88 s (bands at 52 k-points) on 16 vCPUs (AMD EPYC), summing to 5.9 min.", "Gaussian-process model of a hybrid's correction to the bands, 3 runs: 1 s each on 4 vCPUs (AMD EPYC), summing to 3 s.", "HSE06+SOC single point with band energies, 5 runs (19 atoms, 3×3×3 k-mesh, bands at 6 k-points, light settings): 99 s to 2.2 min each on 32 vCPUs (AMD EPYC), summing to 10 min.", "BoltzTraP2, band interpolation and Boltzmann transport (19 atoms, 14 bands, 187 irreducible k-points): 5 s on 4 vCPUs (AMD EPYC).", "BoltzTraP2, band interpolation and search for valleys (19 atoms, 14 bands, 187 irreducible k-points): 3 s on 4 vCPUs (AMD EPYC).", "Together these used 7.0 vCPU-hours."]}}